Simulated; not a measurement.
{"property": "core-level binding energies and their shifts (XPS)", "surface": "bare Mo(110)", "species": "SiF2 (silicon difluoride), adsorbed whole. Its Si is bonded to 3 Mo of the surface; 1 of its F is bonded to 1 Mo of the surface.", "structure_from": "r²SCAN+rVV10 in our DFT code relaxed it, after a search with a learned potential. It's the lowest structure found in which the adsorbate stays whole, and its reactions, which may lead lower, weren't searched for. In that functional it lies at -2.89 eV from the clean slab and the free adsorbate.", "series": ["Core levels after adsorption of SiF2 on the close-packed faces of bare metals, changing the metal", "Core levels after adsorption of SiF2 on the metals, nitrides and oxides that meet in selective deposition, changing the surface"], "slab": "The slab was cut from the bulk crystal, with 4 atomic layers. The lowest 2 are held at the bulk's places. Here its cell has 64 Mo, Si and 2 F in all, on 1.12 nm², which makes 0.89 of the added species per nm².", "definition": "A binding energy is the energy that takes one electron out of that atom's core shell, with the other electrons relaxed and the nuclei held, as in the main line of an X-ray photoelectron spectrum (XPS). It counts from the Fermi level. For a shift from a gas, the clean face's work function is added. A shift is this line less the other, so that a positive one is a higher binding energy. Its initial-state part is the change in the depth of the shell's Kohn–Sham level without a hole, and its final-state part is the rest, which is negative where the hole is better screened. Satellites, multiplets and vibrations are left out.", "method": "Plane-wave PAW DFT in VASP 6.6.1, in r²SCAN, RPBE and PBEsol, all on that one structure, with a cutoff of 450 eV, real-space projectors, Gaussian smearing of 0.15 eV, a Γ-centred 3×3 mesh, and the Coulomb kernel cut off across the vacuum. The PAW files are Mo_sv, Si_GW and F. Each energy is the difference of two self-consistent total energies, with and without the hole (ΔSCF). The hole is spherical and has no spin, and the rest of the core is frozen. The runs have no spin. The electron goes to the Fermi level. Our own classical correction, for a charge and its mirror image with the calculated dipole, takes out the repulsion of the hole's periodic images. Charges are Bader's, from critic2, and count the hole's own. They're only a rough guide to a shift, since a hole makes its atom's basin swell, and the border between two atoms of one element moves easily. So a species' gain of Bader electrons overstates what the hole draws from the slab, most of all where its atom is bonded to the surface. A bond here is a distance within about 0.4 Å of the sum of two covalent radii.", "scale": "The calculation gives only differences, so each functional is made to match one measured line of each element, which no shift depends on: Si 2p3/2 at 107.1 eV in SiH4 gas (our estimate from the 107.3 eV that Ozaki et al., 2016 give for Si 2p, which we take for the doublet's centre); F 1s at 694.31 eV in HF gas (as given by Beach, 1985); Mo 3d5/2 at 227.9 eV from the Fermi level in molybdenum (as given by the X-Ray Data Booklet).", "known_errors": "Our lab check was on faces of metals, clean and with atoms or small molecules. r²SCAN missed 19 measured shifts of the substrate's own top atoms by 0.07 eV on average, or 20% of their mean size (RPBE by 0.06 eV and PBEsol by 0.06 eV), and by 0.1 at most, and had the right sign in 15 of the 15 of 0.2 eV or more. It missed 34 binding energies by 0.20 eV on average, or 0.05% (RPBE by 0.26 eV and PBEsol by 0.27 eV), and by 0.7 at most. In a change of those from one species or surface to another it missed by 0.29 eV, or 23% of the changes' mean size. That met our own marks. It had no case like this one, with such a species on this sort of substrate, so these values' errors may be larger. On the molecules by which we chose the PAW files, r²SCAN's shifts differed on average from those of all-electron PySCF, whose whole core relaxes, by 0.18 eV for Si (7%; 6 molecules; 0.11 eV in the final-state part alone), 0.03 eV for F (3%; 8 molecules; 0.01 eV in the final-state part alone) and 0.17 eV for Mo (3%; 4 molecules; 0.04 eV in the final-state part alone). In tests on Al, Cu or Ru, a line moved by 0.02 eV on average and 0.07 at most with the holes twice as far apart, at the same coverage (6 holes, in PBEsol); by 0.01 eV on average and 0.02 at most with a finer k-mesh (6 holes, in PBEsol); by 0.04 eV on average and 0.14 at most with a cutoff of 600 eV and exact projectors (6 holes, in r²SCAN). At the top of a tall species the holes' distance moved one by 0.11 eV. No thicker slab of a metal was tested. No shift of a surface species from a free molecule was checked against measurements, and such a one also has the error of the face's vacuum level. The lines are for this coverage, and include the field of the species in the other cells. In three PBEsol tests outside metals, a quarter of the coverage moved a line by 0.14 to 0.37 eV, or 14 to 27% of the species' change to the vacuum level. A line also depends on its structure: bonds 0.02 Å shorter moved one molecule's Hf 4f by 0.22 eV.", "substrate": {"about": "Its own lines are of a hole in a supercell of 64 atoms of the bulk crystal, at the slab's calculated lattice. The scales' crystals have lattices of their own, so even a pure metal's line can differ a little from the one that sets its scale.", "binding_energy_eV": {"Mo 3d5/2": {"r²SCAN": 227.9, "RPBE": 227.9, "PBEsol": 227.9}}, "clean_face's_work_function_eV": {"r²SCAN": 4.63, "RPBE": 4.45, "PBEsol": 4.74}, "work_function_with_the_species_in_r²SCAN_eV": 5.01}, "lines": [{"line": "Si 2p3/2", "atom": "Si1", "which_is": "Si in SiF2, bonded to 2 F, and to 3 Mo of the surface", "atoms_like_it_with_itself": 1, "bond_lengths_ang": {"F": [1.59, 1.68], "surface Mo": [2.45, 2.63, 2.74]}, "height_over_the_clean_face's_outermost_heavy_atom_ang": 2.0, "binding_energy_eV": {"r²SCAN": 100.45, "RPBE": 100.46, "PBEsol": 100.52}, "shifts": [{"from": "free SiF2's Si bonded to 2 F", "eV": {"r²SCAN": -5.12, "RPBE": -5.13, "PBEsol": -4.93}, "initial-state_part_in_r²SCAN_eV": -0.43, "final-state_part_in_r²SCAN_eV": -4.69}], "in_r²SCAN": {"bader_charge_without_and_with_the_hole_e": [1.25, 0.88], "species'_gain_of_bader_electrons_with_the_hole": 1.22, "correction_for_the_hole's_images_already_included_eV": 0.0}}, {"line": "F 1s", "atom": "F2", "which_is": "F in SiF2, bonded to Si, and to Mo of the surface", "atoms_like_it_with_itself": 1, "bond_lengths_ang": {"Si": [1.68], "surface Mo": [2.4]}, "height_over_the_clean_face's_outermost_heavy_atom_ang": 2.4, "binding_energy_eV": {"r²SCAN": 685.29, "RPBE": 685.2, "PBEsol": 685.28}, "shifts": [{"from": "free SiF2's F bonded to Si", "eV": {"r²SCAN": -3.29, "RPBE": -3.4, "PBEsol": -3.19}, "initial-state_part_in_r²SCAN_eV": 0.11, "final-state_part_in_r²SCAN_eV": -3.4}], "in_r²SCAN": {"bader_charge_without_and_with_the_hole_e": [-0.87, -0.12], "species'_gain_of_bader_electrons_with_the_hole": 0.68, "correction_for_the_hole's_images_already_included_eV": -0.01}}, {"line": "F 1s", "atom": "F3", "which_is": "F in SiF2, bonded to Si", "atoms_like_it_with_itself": 1, "bond_lengths_ang": {"Si": [1.59]}, "height_over_the_clean_face's_outermost_heavy_atom_ang": 3.5, "binding_energy_eV": {"r²SCAN": 685.41, "RPBE": 685.36, "PBEsol": 685.4}, "shifts": [{"from": "free SiF2's F bonded to Si", "eV": {"r²SCAN": -3.18, "RPBE": -3.24, "PBEsol": -3.07}, "initial-state_part_in_r²SCAN_eV": -0.51, "final-state_part_in_r²SCAN_eV": -2.67}], "in_r²SCAN": {"bader_charge_without_and_with_the_hole_e": [-0.85, -0.08], "species'_gain_of_bader_electrons_with_the_hole": 0.79, "correction_for_the_hole's_images_already_included_eV": -0.07}}, {"line": "Mo 3d5/2", "atom": "Mo4", "which_is": "surface Mo bonded to 10 Mo, and to F and Si of the species", "atoms_like_it_with_itself": 1, "bond_lengths_ang": {"Mo": "2.66 to 3.18", "species F": [2.4], "species Si": [2.74]}, "height_over_the_clean_face's_outermost_heavy_atom_ang": 0.0, "binding_energy_eV": {"r²SCAN": 227.81, "RPBE": 227.78, "PBEsol": 227.79}, "shifts": [{"from": "the substrate's own line", "eV": {"r²SCAN": -0.09, "RPBE": -0.11, "PBEsol": -0.11}, "initial-state_part_in_r²SCAN_eV": 0.03, "final-state_part_in_r²SCAN_eV": -0.12}], "in_r²SCAN": {"bader_charge_without_and_with_the_hole_e": [0.16, -0.28], "correction_for_the_hole's_images_already_included_eV": 0.0}}, {"line": "Mo 3d5/2", "atom": "Mo5", "which_is": "surface Mo bonded to 10 Mo, and to Si of the species", "atoms_like_it_with_itself": 2, "bond_lengths_ang": {"Mo": "2.69 to 3.18", "species Si": [2.45]}, "height_over_the_clean_face's_outermost_heavy_atom_ang": 0.0, "binding_energy_eV": {"r²SCAN": 227.56, "RPBE": 227.56, "PBEsol": 227.55}, "shifts": [{"from": "the substrate's own line", "eV": {"r²SCAN": -0.33, "RPBE": -0.34, "PBEsol": -0.35}, "initial-state_part_in_r²SCAN_eV": -0.29, "final-state_part_in_r²SCAN_eV": -0.04}], "in_r²SCAN": {"bader_charge_without_and_with_the_hole_e": [-0.03, -0.51], "range_of_the_like_atoms'_initial-state_shifts_from_this_one_eV": [0.0, 0.11], "correction_for_the_hole's_images_already_included_eV": 0.0}}], "agreement_of_the_functionals": {"shifts_whose_sign_they_agree_on": 4, "shifts_whose_sign_they_disagree_on": 0, "other_shifts_within_0.1_eV_of_zero_in_one_or_more": 1, "their_mean_span": "0.12 eV, or 5% of the shifts' mean size"}, "clean_face's_top_atoms'_binding_energies_in_r²SCAN_eV": ["Mo bonded to 10 Mo, 0.0 Å deep: 227.71", "Mo bonded to 14 Mo, 2.1 Å deep: 228.03"], "structure": {"about": "In Å, with z along the outward normal. The atoms with lines are numbered, and the rest of the species and the slab's nearest atoms follow.", "cell_ang": [[10.891, 0.0, 0.0], [-3.63, 10.268, 0.0], [0.0, 0.0, 21.0]], "atoms": ["Si1 0.00 0.00 0.00", "F2 0.22 1.62 0.37", "F3 0.11 -0.58 1.48", "Mo4 0.68 1.78 -1.97", "Mo5 -1.20 -0.79 -1.98", "Mo 1.57 -0.80 -1.95", "Mo 1.56 3.05 -4.14", "Mo -0.24 0.49 -4.14", "Mo -2.09 1.75 -1.98", "Mo -3.90 -0.80 -1.99", "Mo -2.09 -2.11 -4.17", "Mo 3.39 1.75 -2.01", "Mo -0.26 4.35 -2.02", "Mo -0.23 -3.37 -2.00", "Mo -2.97 0.48 -4.13", "Mo 2.47 0.48 -4.14", "Mo -1.16 3.04 -4.13", "Mo -2.97 -3.36 -2.02", "Mo 0.64 -2.10 -4.14", "Mo 2.47 4.35 -2.01"]}, "run_times": ["the ground state of a slab in VASP, in PBEsol and then RPBE and then r²SCAN (67 atoms): 1,709 s on 16 vCPUs (AMD EPYC).", "a core hole of a slab in VASP, in PBEsol and then RPBE and then r²SCAN, 5 runs (67 atoms): 2,065 to 3,229 s each on 16 vCPUs (AMD EPYC, Intel Xeon)."]}